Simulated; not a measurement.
{"formula": "Pr4N2Se3", "space_group": "C2/c", "property": "electric field gradients and quadrupole couplings", "method": {"name": "r²SCAN", "program": "our DFT code", "known_error": "In our tests on 74 crystals, 83 quadrupole couplings of various elements lay typically 10% from the measured ones, and within 25% four times in five, though small ones can be far off."}, "notes": ["The gradients are for atoms at rest. Vzz is the tensor's principal value of largest size. A coupling is the size of eQVzz/h, for the isotope's tabulated quadrupole moment Q (Stone, IAEA, INDC(NDS)-0833, 2021). A site's number counts its element's sites in the structure's order.", "Any hyperfine field from the 4f moments of Pr is left out.", "The remaining notes are on the crystal's structure and ground state.", "Pr is calculated as trivalent, with its 4f electrons held in the core, so their moment and levels are left out. Its PAW file is pslibrary's, regenerated with an added f projector that was set by agreement with VASP.", "The gap in r²SCAN is typically 20 to 30% too narrow, by our tests."], "caution": "Some of these results are doubtful; see the notes after them.", "structure": {"cell": {"a": 13.255, "b": 10.307, "c": 6.539, "beta": 89.8}, "sites": [["Pr", "8f", 0.126, 0.1833, 0.0297], ["Pr", "8f", 0.1647, 0.4204, 0.5717], ["N", "8f", 0.2056, 0.3761, 0.9149], ["Se", "4e", 0, 0.4034, 0.25], ["Se", "8f", 0.1157, 0.1313, 0.5348]], "relaxed_in": "r²SCAN", "starting_structure": "a measured one from the Crystallography Open Database"}, "values": {"sites": {"Pr1": {"Vzz_1e21_V_per_m2": null}, "Pr2": {"Vzz_1e21_V_per_m2": null}, "N": {"Vzz_1e21_V_per_m2": 0.88, "asymmetry": 0.32, "Vzz_axis": "at 69° to its shortest bond (to Pr)", "isotope": "14N", "quadrupole_coupling_size_MHz": 0.435, "highest_NQR_line_MHz": 0.36}, "Se1": {"Vzz_1e21_V_per_m2": 4.27, "asymmetry": 0.83}, "Se2": {"Vzz_1e21_V_per_m2": 5.27, "asymmetry": 0.62}}}, "ground_state": {"method": "r²SCAN", "program": "our DFT code", "energy_above_hull_meV_per_atom": 0, "magnetic_order_without_4f_moments": "none"}, "notes_on_the_results": {"notes": ["In 10²¹ V/m², Vzz comes out as +17.3 (asymmetry 0.50) at Pr1 and −20.9 (asymmetry 0.48) at Pr2. That isn't given as a value, since the 4f electrons are frozen as a round shell, which leaves out their own gradient.", "By Löwdin's projections, N's p orbital along the axis of Vzz holds 1.38 electrons, and the two across it 1.40 each on average. These counts move charge from anions to cations, so they compare only between sites with like neighbours, and to about 0.03 electron. In our tests an imbalance of under 0.2 electron followed the gradient poorly.", "Where the asymmetry is near 1, Vzz's sign and axis say little."]}, "run_times": {"this_property": ["Our DFT code, r²SCAN single point with electric field gradients (18 atoms, 90 k-points): 13 s on 16 vCPUs (AMD EPYC).", "Our DFT code, r²SCAN single point (18 atoms, 90 k-points): 20 s on 16 vCPUs (AMD EPYC).", "Together these used 8.8 vCPU-minutes."]}}